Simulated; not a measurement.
{"series": "Ir adatoms on faces of Ta", "what_changes": "the face", "about": "These values are gathered from the members' own records, and the series may have further members that aren't given here. A pair of members is compared in the methods that have both. The methods disagree on it if two put it in opposite orders, each by more than any stated margin, and it's otherwise too close to tell if one is within that margin. Signs are counted likewise. A percentage is null where the mean size is within the margin. Agreement between methods doesn't show that they're right.", "quantities": [{"quantity": "barrier for hopping, in the easiest direction, in eV", "methods_and_checks": ["Plane-wave PAW in the DFT code. Sites and paths were searched on a learned potential that was corrected to each member's first method, and were converged in every semilocal one, while any hybrid's values are single points. A barrier for hopping is the highest saddle on the lowest route that was found from the adatom's lowest site to a copy of it, less that site's energy. On flat faces, mostly of metals, r²SCAN+rVV10's barriers have a median error of 26% against 87 measurements, which misses our mark of 20%."], "members": [{"member": "Ta(100)", "r²SCAN+rVV10": 2.072, "PBEsol": 2.006, "RPBE": 2.042}, {"member": "Ta(110)", "r²SCAN+rVV10": 0.792, "PBEsol": 0.785, "RPBE": 0.748}], "agreement": {"margin": 0.02, "all methods": {"on_each_member's_sign": {"agree": 2, "disagree": 0}, "on_each_pair's_order": {"agree": 1, "disagree": 0}}, "PBEsol against r²SCAN+rVV10": {"on_each_member's_sign": {"agree": 2, "disagree": 0}, "on_each_pair's_order": {"agree": 1, "disagree": 0}, "mean_difference": -0.0365, "mean_absolute_difference_as_percent_of_the_mean_size": 2.5, "mean_absolute_difference_in_changes_between_members_as_percent_of_their_mean_size": 4.6}, "RPBE against r²SCAN+rVV10": {"on_each_member's_sign": {"agree": 2, "disagree": 0}, "on_each_pair's_order": {"agree": 1, "disagree": 0}, "mean_difference": -0.037, "mean_absolute_difference_as_percent_of_the_mean_size": 2.6, "mean_absolute_difference_in_changes_between_members_as_percent_of_their_mean_size": 1.1}}}, {"quantity": "adsorption energy, in eV", "methods_and_checks": ["Plane-wave PAW in the DFT code. Sites and paths were searched on a learned potential that was corrected to each member's first method, and were converged in every semilocal one, while any hybrid's values are single points. An adsorption energy is from the clean slab and the free atom, and is negative where the atom binds. Against 26 measured adsorption energies of metal atoms, nearly all on metals, r²SCAN+rVV10's median error is 26% (0.53 eV; always guessing the measured median gives 15%), and it binds too strongly in 21. That misses our mark of 10%."], "members": [{"member": "Ta(100)", "r²SCAN+rVV10": -9.084, "PBEsol": -9.744, "RPBE": -8.188}, {"member": "Ta(110)", "r²SCAN+rVV10": -8.45, "PBEsol": -8.989, "RPBE": -7.631}], "agreement": {"margin": 0.02, "all methods": {"on_each_member's_sign": {"agree": 2, "disagree": 0}, "on_each_pair's_order": {"agree": 1, "disagree": 0}}, "PBEsol against r²SCAN+rVV10": {"on_each_member's_sign": {"agree": 2, "disagree": 0}, "on_each_pair's_order": {"agree": 1, "disagree": 0}, "mean_difference": -0.6, "mean_absolute_difference_as_percent_of_the_mean_size": 6.8, "mean_absolute_difference_in_changes_between_members_as_percent_of_their_mean_size": 19.1}, "RPBE against r²SCAN+rVV10": {"on_each_member's_sign": {"agree": 2, "disagree": 0}, "on_each_pair's_order": {"agree": 1, "disagree": 0}, "mean_difference": 0.857, "mean_absolute_difference_as_percent_of_the_mean_size": 9.8, "mean_absolute_difference_in_changes_between_members_as_percent_of_their_mean_size": 12.1}}}]}